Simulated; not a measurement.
{"series": "Scattering at CuAl(001), ending in Al that lies 0.22 Å above the next layer, of Al (cut 1), with one point defect in a cell", "what_changes": "the defect", "about": "These values are gathered from the members' own records, and the series may have further members that aren't given here. A pair of members is compared in the methods that have both. The methods disagree on it if two put it in opposite orders, each by more than any stated margin, and it's otherwise too close to tell if one is within that margin. Signs are counted likewise. A percentage is null where the mean size is within the margin. Agreement between methods doesn't show that they're right.", "quantities": [{"quantity": "drift_lost", "methods_and_checks": ["Plane-wave PAW DFT in the DFT code gave the probabilities with which the face reflects each Bloch state at the Fermi level of a half-infinite crystal into each other one. Boltzmann's equation then gave what that costs a current along the face, with the crystal's own band velocities and one mean free path for all states. Nothing is fitted. Structures were relaxed in r²SCAN (with rVV10 under a sheet), in cells about 1 nm wide, but for steps and ordered layers. A learned potential first relaxed any defects and roughness, and annealed or melted any cover that was laid at random, which may have ordered. All methods share those structures. Faces and their endings were chosen by their geometry, and not by their energies. drift_lost is 0 for a face that keeps every electron's velocity along it, and 1 for a diffuse one, and it passes 1 where electrons are turned back. One minus it is the specularity that gives a thick film the same resistivity under Fuchs' boundary condition on this crystal's own Fermi surface. That isn't the one that the free-electron formula would fit, nor the share that keeps its wavevector. The added resistivity times the thickness is for one such face on a film that is much thicker than the mean free path, and doesn't depend on that path. Both are means over the current's directions in the face, unless one is named. A point defect's cross-section is the rise in drift_lost over the flat bare face's, times the area for each defect. The atoms are frozen. Left out are roughness on scales beyond the cell, any conduction by surface states or by a covering layer itself, collisions while an electron lingers at the face, and a thin film's own quantised bands. This method missed its lab check. The main method differed from 14 measured rises in resistivity of thin single-crystal films, of 6 elemental metals, by a factor of 1.8 on average (all too low), with a guessed roughness or cover and the other face diffuse. In the one magnet it was over fourfold too low. It differed from 12 measured effects of covering or roughening a face by a factor of 2.0 on average, and on differences between one metal's covers did hardly better than predicting none. Nearly all of those measurements are from one laboratory. No compound has a firm check. Earlier calculations of scattering at faces missed too. For adsorbates in eight small cells, a cutoff of 570 eV, a thicker slab and a denser self-consistent mesh each moved drift_lost by at most 1.5%, four times the summed k-points by at most 3% (but one bare face's by 7%), and a deeper and finer relaxation by at most 6%. Cells 1.5 times as wide moved it by at most 3% for four rough faces and by +13% for an oxidised one, and raised four lone adsorbates' cross-sections by 0 to 23%. A smearing of 0.2 eV can itself change a face's reflections. Quantum wave packets, in tight-binding models fitted to DFT, were run on wide unrelaxed films 4 to 10 nm thick, with a lifetime of 15 fs. Their rise over the bulk's resistivity was the following multiple of this model's for the same finite film: 1.07 to 1.4 for rough Cu(111) and Cu(100), 1.4 to 1.6 for rough Rh(111), 1.6 to 2.4 for rough Mo(100), 0.8 to 0.9 for flat Cu(111), 1.2 to 1.3 for flat Rh(111), and 1.6 to 1.9 for flat Mo(100). On flat Cu(100) they gave a rise of 2 to 4%, where this model gives under 0.5%."], "members": [{"member": "flat and bare", "note": "In this cell the flat bare face is reconstructed, with its outermost atoms 0.42 Å rms off the crystal's period. It may differ in another cell or when warm.", "r²SCAN": 0.568, "PBEsol": 0.559, "LAK": 0.572}, {"member": "one adsorbed C in the cell", "note": "It has one in each 146 Å². In this cell the flat bare face is reconstructed, with its outermost atoms 0.42 Å rms off the crystal's period. It may differ in another cell or when warm.", "r²SCAN": 0.703, "PBEsol": 0.713, "LAK": 0.69}, {"member": "one adsorbed Cl in the cell", "note": "It has one in each 146 Å². In this cell the flat bare face is reconstructed, with its outermost atoms 0.42 Å rms off the crystal's period. It may differ in another cell or when warm.", "r²SCAN": 0.598, "PBEsol": 0.582, "LAK": 0.604}, {"member": "one adsorbed F in the cell", "note": "It has one in each 146 Å². In this cell the flat bare face is reconstructed, with its outermost atoms 0.42 Å rms off the crystal's period. It may differ in another cell or when warm.", "r²SCAN": 0.599, "PBEsol": 0.582, "LAK": 0.604}, {"member": "one adsorbed H in the cell", "note": "It has one in each 146 Å². In this cell the flat bare face is reconstructed, with its outermost atoms 0.42 Å rms off the crystal's period. It may differ in another cell or when warm. Even the face's atoms over 4.8 Å from the defect moved by 0.32 Å rms, so its cross-section may include a change of the whole cell's reconstruction, and not be a lone defect's.", "r²SCAN": 0.598, "PBEsol": 0.583, "LAK": 0.604}, {"member": "one adsorbed N in the cell", "note": "It has one in each 146 Å². In this cell the flat bare face is reconstructed, with its outermost atoms 0.42 Å rms off the crystal's period. It may differ in another cell or when warm.", "r²SCAN": 0.74, "PBEsol": 0.739, "LAK": 0.732}, {"member": "one adsorbed O in the cell", "note": "It has one in each 146 Å². In this cell the flat bare face is reconstructed, with its outermost atoms 0.42 Å rms off the crystal's period. It may differ in another cell or when warm. Even the face's atoms over 4.8 Å from the defect moved by 0.28 Å rms, so its cross-section may include a change of the whole cell's reconstruction, and not be a lone defect's.", "r²SCAN": 0.824, "PBEsol": 0.815, "LAK": 0.827}], "agreement": {"margin": 0.02, "all methods": {"on_each_member's_sign": {"agree": 7, "disagree": 0}, "on_each_pair's_order": {"agree": 18, "disagree": 0, "too_close_to_tell": 3}}, "PBEsol against r²SCAN": {"on_each_member's_sign": {"agree": 7, "disagree": 0}, "on_each_pair's_order": {"agree": 18, "disagree": 0, "too_close_to_tell": 3}, "mean_difference": -0.00814, "mean_absolute_difference_as_percent_of_the_mean_size": 1.7, "mean_absolute_difference_in_changes_between_members_as_percent_of_their_mean_size": 10.1}, "LAK against r²SCAN": {"on_each_member's_sign": {"agree": 7, "disagree": 0}, "on_each_pair's_order": {"agree": 18, "disagree": 0, "too_close_to_tell": 3}, "mean_difference": 0.000429, "mean_absolute_difference_as_percent_of_the_mean_size": 1.0, "mean_absolute_difference_in_changes_between_members_as_percent_of_their_mean_size": 7.5}}}]}